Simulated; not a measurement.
{"formula": "Ni4Sb3Se5", "space_group": "R3", "property": "electric field gradients and quadrupole couplings", "method": {"name": "r²SCAN", "program": "our DFT code", "known_error": "In our tests on 74 crystals, 83 quadrupole couplings of various elements lay typically 10% from the measured ones, and within 25% four times in five, though small ones can be far off."}, "notes": ["The gradients are for atoms at rest. Vzz is the tensor's principal value of largest size. A coupling is the size of eQVzz/h, for the isotope's tabulated quadrupole moment Q (Stone, IAEA, INDC(NDS)-0833, 2021). A site's number counts its element's sites in the structure's order.", "Spin–orbit coupling is left out, which can move the gradients at and beside Sb. In our tests it moved some heavy elements' by next to nothing, and Bi's in Bi₂Se₃ by over half."], "caution": "Some of these results are doubtful; see the notes after them.", "structure": {"cell": {"a": 8.456, "c": 10.718}, "sites": [["Ni", "3a", 0, 0, 0], ["Ni", "9b", 0.0046, 0.5112, 0.9889], ["Sb", "9b", 0.0885, 0.4137, 0.5322], ["Se", "3a", 0, 0, 0.3564], ["Se", "3a", 0, 0, 0.6296], ["Se", "9b", 0.0026, 0.7514, 0.1175]], "relaxed_in": "r²SCAN", "starting_structure": "a calculated one, made by putting other elements into a structure from the Materials Project or the Crystallography Open Database and relaxing it with the learned potential PET-OMat"}, "values": {"sites": {"Ni1": {"Vzz_1e21_V_per_m2": -1.15, "asymmetry": 0.0, "isotope": "61Ni", "quadrupole_coupling_size_MHz": 4.49, "highest_NQR_line_MHz": 2.25}, "Ni2": {"Vzz_1e21_V_per_m2": -1.26, "asymmetry": 0.36, "isotope": "61Ni", "quadrupole_coupling_size_MHz": 4.94, "highest_NQR_line_MHz": 2.52}, "Sb": {"Vzz_1e21_V_per_m2": 27.1, "asymmetry": 0.22, "Vzz_axis": "towards a neighbouring Se", "isotope": "121Sb", "quadrupole_coupling_size_MHz": 355, "highest_NQR_line_MHz": 106}, "Se1": {"Vzz_1e21_V_per_m2": -3.71, "asymmetry": 0.0}, "Se2": {"Vzz_1e21_V_per_m2": -2.45, "asymmetry": 0.0}, "Se3": {"Vzz_1e21_V_per_m2": 6.12, "asymmetry": 0.46}}}, "ground_state": {"method": "r²SCAN", "program": "our DFT code", "energy_above_hull_meV_per_atom": 42, "magnetic_order": "none"}, "notes_on_the_results": {"notes": ["By Löwdin's projections, Sb's p orbital along the axis of Vzz holds 0.83 electrons, and the two across it 1.12 each on average. These counts move charge from anions to cations, so they compare only between sites with like neighbours, and to about 0.03 electron. In our tests such counts followed large changes of a gradient, but not always those of about 10%.", "The gradient at Ni1 and Ni2 is less sure than the known error says. In our repeats of gradients over 0.3 × 10²¹ V/m² that passed our other checks, our DFT code's and VASP's sizes differed by over a quarter at 17 of 48 sites of Ni and 12 of 44 of Ir, against 4% of all others.", "At Ni1, Ni2, Se1, Se2 and Se3, a coarser mesh of k-points may change the gradient by up to a quarter, or by 0.04 × 10²¹ V/m² where it is small."]}, "run_times": {"this_property": ["Our DFT code, r²SCAN single point with electric field gradients, 2 runs (12 atoms): 23 s (432 k-points) and 46 s (864 k-points) on 16 vCPUs (AMD EPYC).", "Our DFT code, r²SCAN single point (12 atoms, 432 k-points): 33 s on 16 vCPUs (AMD EPYC).", "Together these used 27 vCPU-minutes."]}}